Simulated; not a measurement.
{"subject": "Segregation of P in place of Co to the coincidence interface of Si-terminated CoSi2(111) with bcc Ta(110)", "series": ["Guests in place of Co at the coincidence interface of Si-terminated CoSi2(111) with bcc Ta(110), in which the guest changes", "P in place of Co at the interfaces of CoSi2 (fluorite), in which the other material or the faces that meet changes"], "method": "Plane-wave PAW r²SCAN, at a cutoff of 510 eV, with no spin–orbit coupling, zero-point energy or entropy. The periodic cell has 184 sites and one guest for every 1.22 nm² of the interface, 9.9 Å from its images. Its size is fixed, and its second interface, whose atoms are held, is 12.5 Å away across the CoSi2. The learned potential PET-MAD proposed forms at the interface from 40 starts. r²SCAN relaxed 6 of those forms, mostly the likeliest to be lowest. The perfect crystal, in a cell of 96 sites, was searched likewise. Throughout, the perfect crystal included, the guest replaces one Co atom. It may prefer another sort of site, which isn't compared here. A guest beside a vacancy wasn't tried, and a large one may lie lower there. Nor was it tried on the sites of the Ta or inside that, where it may lie lower. Relaxations ran to 0.015 eV/Å, looser than the program's default, on 4 k-points with a Gaussian smearing of 0.25 eV. Each energy is a single point on 23 k-points, at a smearing of 0.15 eV, with a search for lower electronic states, extrapolated to no smearing. In those the program solves a few k-points and interpolates to the rest, which isn't its default, and the search's trials take a coarser mesh. The other cells' meshes are about as dense. The other methods are such single points on r²SCAN's lowest structures, scaled to their own volume of CoSi2: PBEsol (390 eV, lengths × 0.9993) and RPBE (390 eV, lengths × 1.0144). Neighbours are an element's atoms up to 1.25 times as far as its nearest. A segregation energy is a form's energy less that of the guest's lowest form in the perfect crystal, so a negative one means that the interface binds it. Whether the guest would dissolve or precipitate isn't tested.", "known_errors": "In our tests on 6 cases at interfaces, twice the area moved the lowest segregation energy by 0.04 eV on average (8% of the mean size, and at most 0.11 eV), and the change in the work of separation by 0.07 eV on average (8% of the mean size, and at most 0.18 eV). Harder searches on other potentials found a form over 0.05 eV lower, in the bulk or at the interface, in none of 20 random cases, and on the faces in 4 of 20. None of those tests had a compound wire or SiO2. ", "lab_check": "Too few measurements could be compared to pass or fail our segregation energies at interfaces. Against the only one, a loosely measured enthalpy at Al's interface with Al₂O₃, r²SCAN bound the guest too weakly, by 57% of the measured size.", "clean_interface": {"method": "r²SCAN", "surface_cells_of_wire_and_partner": [5, 8], "angle_between_their_shortest_lattice_vectors_deg": 24.7, "wire_strain_percent": 0, "partner_principal_strains_percent": [0.5, -1.5], "wire_thickness_A": 12.5, "partner_thickness_A": 9.2, "wire_atoms_in_a_full_layer": 30, "wire_atoms_added_at_the_interface": 0, "wires_outer_layers": [{"atoms": 30, "spacing_from_the_partners_first_layer_A": 2.74}], "pairs_across_the_interface": {"Co-Ta": {"shortest_A": 2.75, "within_3.55_A": {"pairs_per_nm2": 21.3, "mean_A": 3.1}}, "Si-Ta": {"shortest_A": 2.46, "within_3.37_A": {"pairs_per_nm2": 26.2, "mean_A": 2.78}}}, "a_layer_of_the_wire": "It has 3 planes, over which its values are means. The outermost plane is 2.08 Å from the partner's first layer.", "work_of_separation_J_m2": 3.91, "work_of_parting_one_layer_within_the_wire_J_m2": 3.05, "found_by": "learned potentials' searches over translations and the number of the wire's formula units, with the lowest forms relaxed in r²SCAN. The orientation and termination were chosen, and the interface was kept sharp."}, "in_the_perfect_crystal": [{"form": "in place of Co", "r²SCAN": {"site_without_the_guest": {"neighbours": "8 Si at a mean 2.30 Å", "Voronoi_volume_A3": 10.6}, "guest_to_neighbours_A": {"Si": [2.45, 2.45, 2.46, 2.46, 2.46, 2.46, 2.46, 2.46]}, "guest_Voronoi_volume_A3": 12.8, "largest_move_of_the_host_A": 0.15, "guest_Bader_charge_e": -1.69}}], "at_the_interface": [{"form": "in place of Co, 0.9 Å from the plane (the roomiest site)", "such_places_per_nm2": 1.63, "r²SCAN": {"site_without_the_guest": {"neighbours": "7 Si at a mean 2.37 Å and 3 Ta at a mean 3.05 Å", "Voronoi_volume_A3": 12.4}, "guest_off_that_site_A": 0.67, "guest_to_neighbours_A": {"Si": [2.42, 2.44, 2.6, 2.7, 2.85], "Ta": [2.56, 2.56, 2.94]}, "guest_Voronoi_volume_A3": 15.1, "largest_move_of_the_host_A": 0.54, "guest_Bader_charge_e": -1.17, "segregation_energy_eV": 0.24}}, {"form": "in place of Co, 0.6 Å from the plane", "such_places_per_nm2": 1.63, "r²SCAN": {"site_without_the_guest": {"neighbours": "7 Si at a mean 2.37 Å and 3 Ta at a mean 3.01 Å", "Voronoi_volume_A3": 12.2}, "guest_off_that_site_A": 1.07, "guest_to_neighbours_A": {"Si": [2.32, 2.4, 2.65], "Ta": [2.42, 2.47, 2.75, 2.98]}, "guest_Voronoi_volume_A3": 14.8, "largest_move_of_the_host_A": 0.87, "guest_Bader_charge_e": -1.33, "segregation_energy_eV": 0.29}}, {"form": "in place of Co, 0.9 Å from the plane", "such_places_per_nm2": 1.63, "r²SCAN": {"site_without_the_guest": {"neighbours": "7 Si at a mean 2.31 Å and 2 Ta at a mean 2.98 Å", "Voronoi_volume_A3": 11.7}, "guest_off_that_site_A": 0.72, "guest_to_neighbours_A": {"Si": [2.33, 2.35, 2.46, 2.49, 2.5], "Ta": [2.46, 2.57]}, "guest_Voronoi_volume_A3": 13.7, "largest_move_of_the_host_A": 0.51, "guest_Bader_charge_e": -1.46, "segregation_energy_eV": 0.57}}, {"form": "in place of Co, 0.9 Å from the plane", "such_places_per_nm2": 1.63, "r²SCAN": {"site_without_the_guest": {"neighbours": "7 Si at a mean 2.31 Å and 3 Ta at a mean 3.20 Å", "Voronoi_volume_A3": 11.7}, "guest_off_that_site_A": 0.77, "guest_to_neighbours_A": {"Si": [2.32, 2.36, 2.45, 2.48, 2.53], "Ta": [2.48, 2.58]}, "guest_Voronoi_volume_A3": 13.9, "largest_move_of_the_host_A": 0.56, "guest_Bader_charge_e": -1.42, "segregation_energy_eV": 0.59}}, {"form": "in place of Co, 2.2 Å from the plane (the tightest site)", "such_places_per_nm2": 1.63, "r²SCAN": {"site_without_the_guest": {"neighbours": "7 Si at a mean 2.23 Å", "Voronoi_volume_A3": 10.7}, "guest_off_that_site_A": 0.31, "guest_to_neighbours_A": {"Si": [2.2, 2.2, 2.24, 2.34, 2.46, 2.47, 2.6], "Ta": [2.85]}, "guest_Voronoi_volume_A3": 11.9, "largest_move_of_the_host_A": 0.26, "guest_Bader_charge_e": -2.18, "segregation_energy_eV": 0.8}}], "lowest_form": {"segregation_energy_eV": {"r²SCAN": 0.24, "PBEsol": -0.01, "RPBE": 0.06}, "agreement": "In r²SCAN and RPBE the guest prefers the bulk. In PBEsol the value is within 0.05 eV of zero. They span 0.25 eV, or 104% of the largest."}, "structure": {"about": "The lowest form at the interface, relaxed in r²SCAN, in Å, from the guest outwards. The interface is normal to z.", "cell": [[-7.517, 6.51, 0.0], [-11.276, -6.51, 0.0], [-0.964, 0.366, 21.66]], "atoms": "P 0.00 0.00 0.00; Si 0.37 -1.87 -1.50; Si -2.31 -0.78 -0.04; Ta 1.64 0.75 1.82; Ta -1.14 -0.98 2.08; Si -1.56 1.37 -1.57; Si 0.44 2.66 0.00; Si 2.65 -1.02 0.21; Ta -1.01 1.94 1.96; Si 2.22 1.35 -1.79; Si 0.52 0.29 -3.21; Ta 1.37 -2.22 2.02; Co -1.65 -2.84 -0.70; Co 2.20 -2.98 -0.60; Co -3.64 0.33 -1.29; Si 0.21 -3.88 -0.06; Co -1.61 3.51 -0.51; Co 3.99 0.42 -0.72; Si -3.46 2.20 -0.22; Ta -3.68 0.36 1.92; Co 0.43 -1.88 -3.74; Co 1.99 3.53 -1.27; Co -1.35 1.35 -3.83; Ta 0.29 -0.11 4.32; Si -3.55 -1.97 -1.70; Ta -1.43 -3.78 1.96; Si -1.51 -2.96 -3.04; Ta 2.03 3.58 1.87; Si 3.72 2.66 -0.24; Si -3.23 0.19 -3.40; Si 4.11 -1.91 -1.54; Si 2.29 -3.00 -2.99; Ta 4.33 -0.48 2.11; Si -1.50 3.50 -3.00; Co 2.36 1.32 -4.07; Si 0.10 4.73 -1.47; Si -1.42 -0.88 -4.68; Ta -2.32 1.10 4.31; Ta -3.99 -2.49 1.90; Ta 0.51 2.72 4.28; Ta -0.59 4.71 1.93; Si 4.16 0.27 -3.08; Ta -3.54 3.27 1.99; Si -5.20 -0.70 -0.07; Si 2.31 -0.87 -4.66; Ta 0.02 -2.99 4.35; Si -3.42 -4.05 -0.08; Ta -2.57 -1.77 4.33; Si 0.45 2.43 -4.73; Ta 2.85 -1.36 4.35; Si 2.41 3.46 -3.40; Ta 3.08 1.49 4.29; Ta 4.56 2.31 2.04; Co -3.36 -1.96 -3.95; Si -1.58 -5.12 -1.48; Co 0.43 4.54 -3.67; Si 5.82 -0.65 -0.05; Si 2.17 5.44 -0.21; Si -5.56 1.44 -1.45; Co 4.17 -1.93 -3.78; Si 0.43 -4.07 -4.51; Si -3.34 2.43 -4.57; Ta -2.05 3.94 4.33; Co -5.43 -2.97 -0.55; Si 5.95 1.41 -1.50; Si 0.45 -1.88 -6.10; Si -1.43 1.32 -6.15; Co -5.20 1.28 -3.67; Co -1.48 -5.16 -3.75; Ta -5.13 -0.52 4.29; Ta -6.29 1.43 1.94; Ta -1.13 -0.94 6.63; Si 4.26 2.43 -4.70; Si -5.27 -3.01 -3.06; Si 2.31 1.34 -6.30; Ta 1.70 0.68 6.62; Ta -2.78 -4.61 4.33; Ta -4.91 2.32 4.31; Ta -0.88 1.90 6.62; Ta 3.33 4.35 4.30; Ta -6.61 -1.38 1.91; Si -3.35 -4.12 -4.64; Si -5.21 -0.83 -4.72; Ta 0.75 5.56 4.33; Ta 1.45 -2.19 6.64; Co -1.43 -0.84 -6.97; Ta 5.70 0.28 4.37; Co 6.07 1.34 -3.78; Si -3.33 -1.92 -6.23; Co -7.30 0.31 -0.48; Co 2.31 -0.84 -6.97; Ta 7.07 1.07 1.97; Co 0.41 2.48 -7.06; Si -7.19 -1.84 -1.61; Ta -3.74 0.27 6.61; Si 0.42 4.61 -6.03; Si 4.15 -1.89 -6.08; Si 6.07 -0.83 -4.52; Ta -5.35 -3.36 4.31; Si 2.27 5.71 -4.57; Ta 1.91 3.51 6.60; Si -7.16 0.27 -2.99; Ta -1.36 -3.80 6.65; Si 0.44 0.24 -7.77; Co 7.85 0.27 -0.56; Co 0.45 -4.03 -6.79; Ta 4.29 -0.55 6.65; Co -3.38 2.38 -6.85; Si -5.22 1.35 -6.02; Si -1.49 -5.13 -6.06; Ta -3.48 3.11 6.65; Ta -3.94 -2.57 6.62; Ta -0.66 4.74 6.68; Co -7.04 -1.86 -3.88; Si -1.56 3.56 -7.36; Ta 4.51 2.31 6.62; Si -1.41 -3.03 -7.70; Si -3.27 0.25 -7.75; Si 7.91 0.27 -2.98; Co 4.22 2.43 -6.99; Si 2.34 -3.00 -7.70; Si 6.09 1.37 -6.11; Co -3.33 -4.09 -6.97; Si 4.21 4.58 -6.17; Si 4.23 0.22 -7.71; Co -5.22 -0.77 -7.06; Si 2.36 3.52 -7.75; Ta -7.70 0.68 4.34; Ta 0.30 -0.12 8.98; Co 2.25 5.65 -6.85; Co 6.09 -0.78 -6.81; Ta -2.27 1.00 8.88; Ta -6.30 1.48 6.67; Ta -9.15 -0.06 2.04; Si -1.38 -0.88 -9.25; Ta -6.52 -1.36 6.63; Ta 2.83 -1.32 8.90; Ta 0.47 2.76 9.01; Ta -2.49 -1.78 8.98; Ta 0.09 -3.07 9.03; Si 2.38 -0.90 -9.23; Si 0.72 2.34 -9.28; Ta 3.15 1.47 8.98; Ta 7.09 1.07 6.64; Si -5.18 -3.00 -7.76; Si 0.57 -4.05 -9.09; Si -3.28 2.36 -9.12; Ta -2.17 3.86 9.07; Co 0.46 0.24 -10.15; Co -1.19 3.47 -9.48; Si -7.19 0.31 -7.35; Ta -2.81 -4.57 8.90; Ta -5.17 -0.49 9.01; Ta 3.37 4.25 8.88; Si 4.26 2.38 -9.25; Ta -4.81 2.33 9.04; Si -4.92 -0.92 -9.28; Si -3.26 -4.15 -9.23; Co -1.33 -3.16 -10.07; Ta 0.83 5.58 9.04; Ta 5.73 0.18 9.03; Si -1.37 1.58 -10.52; Co -3.16 0.20 -10.25; Si 0.45 -1.93 -10.64; Co 2.46 -3.01 -10.20; Co 4.31 0.09 -10.07; Si 2.36 5.62 -9.12; Ta -5.33 -3.38 8.98; Si 2.46 1.15 -10.67; Si 6.21 -0.79 -9.09; Si 7.98 0.26 -7.69; Co 2.47 3.45 -10.25; Ta -9.11 -0.15 6.65; Si -3.18 -2.11 -10.67; Si 0.38 4.48 -10.66; Si 4.60 -2.15 -10.48; Co -6.83 0.22 -9.48; Co -5.17 -3.02 -10.15; Si -1.04 -5.40 -10.48; Si -5.25 1.22 -10.66; Ta -7.80 0.61 9.07; Si 6.09 1.32 -10.64; Si -7.01 -1.68 -10.52; Co 8.10 0.24 -10.20"}, "run_times": ["relaxations with the learned potential PET-MAD, which propose the guest's sites, 2 runs (96 to 184 atoms): 59 to 309 s each on 16 vCPUs (AMD EPYC, Intel Xeon).", "r²SCAN relaxation, 2 runs (96 atoms): 70 to 88 s each on 8 vCPUs (AMD EPYC).", "r²SCAN single point, with a search for lower electronic states, in the DFT code, 2 runs (96 atoms): 358 to 477 s each on 8 vCPUs (AMD EPYC).", "PBEsol stresses of the perfect crystal, for its lattice, in the DFT code (3 atoms): 6 s on 16 vCPUs (AMD EPYC).", "PBEsol single point, with a search for lower electronic states, in the DFT code, 2 runs (96 atoms): 156 to 176 s each on 8 vCPUs (AMD EPYC).", "RPBE stresses of the perfect crystal, for its lattice, in the DFT code (3 atoms): 6 s on 16 vCPUs (AMD EPYC).", "RPBE single point, with a search for lower electronic states, in the DFT code, 2 runs (96 atoms): 163 to 171 s each on 8 vCPUs (AMD EPYC).", "r²SCAN relaxation, 11 runs (184 atoms): 530 to 3,216 s each on 16 vCPUs (AMD EPYC, AMD EPYC 9755, Intel Xeon, Intel Xeon 6975P-C).", "r²SCAN single point, with a search for lower electronic states, in the DFT code (184 atoms): 2,304 s on 16 vCPUs (AMD EPYC).", "r²SCAN relaxation (184 atoms): 26 s on one H100.", "r²SCAN single point, with a search for lower electronic states, in the DFT code, 5 runs (184 atoms): 64 to 74 s each on one H100.", "PBEsol single point, with a search for lower electronic states, in the DFT code (184 atoms): 31 s on one H100.", "PBEsol single point, with a search for lower electronic states, in the DFT code (184 atoms): 32 s on one H200.", "RPBE single point, with a search for lower electronic states, in the DFT code (184 atoms): 31 s on one H100.", "RPBE single point, with a search for lower electronic states, in the DFT code (184 atoms): 38 s on one H200."]}